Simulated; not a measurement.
{"formula": "Zr6CrAl2", "space_group": "P-62m", "property": "relaxed structure and formation energy", "method": {"name": "r²SCAN", "program": "dft", "known_error": "On magnetic metals in our tests, it missed measured formation enthalpies by 0.08 eV per atom and volumes by 2% on average. Its competing phases and elements may have used any of our builds. Put on one zero, their energies agreed within 0.13 meV per atom in nine of ten, but about one magnetic run in fifty ended in another state."}, "notes": ["A learned potential took the relaxation's first steps, and DFT finished it. No distortion of lower symmetry was looked for, except any that an order of spins or orbitals brings, so the crystal may be unstable against one.", "The hull is built from a list of measured and predicted phases of these elements, in the same method. Most of those were relaxed by a learned potential and then loosely by DFT, which in a few left the potential's cell as it was.", "In our tests the cohesive energies of 22 transition metals missed by 0.4 eV per atom on average, and a compound carries its elements' errors in proportion.", "The states at the Fermi level are averaged over about 0.1 eV.", "A label such as Zr1 counts that element's sites, in the structure's order.", "The formation energy is relative to ω-Zr (lower in r²SCAN than its usual form), antiferromagnetic bcc Cr and fcc Al.", "Our list of phases has no other structure of this formula, so none was compared.", "r²SCAN puts the magnetic metals Cr, Fe and Co too low in energy beside many of their compounds, so one that has been made can seem unstable, most of all where that element is among its competing phases. In our tests, the formation energies of CoSb, Co₂P, Zr₂Co, HfCo₂, FeGe, FeSi and Cr₃Si lay about 0.1 to 0.2 eV per atom above measured ones, but those of Pt's alloys with Cr or Fe (CrPt₃, FePt, FePt₃ and Fe₃Pt) lay about as far below.", "r²SCAN can give a metal moments that are too large, or that the real one lacks, and can choose the wrong order."], "values": {"formation_energy_eV_per_atom": -0.195, "energy_above_hull_meV_per_atom": 80, "cohesive_energy_eV_per_atom": 5.17, "band_gap_eV": 0.0, "states_at_fermi_level_per_eV_per_atom": 0.84, "unenhanced_sommerfeld_coefficient_mJ_per_K2_per_mol_of_atoms": 1.99, "density_g_per_cm3": 5.75, "volume_Å3_per_atom": 20.96, "magnetic_order": "antiferromagnetic", "kind_of_order_is_decided_in_this_method": true, "net_moment_μB_per_formula_unit": 0.0, "dimensions_of_bonding": 3, "is_polar": false, "nearest_neighbours_Å": {"Zr–Cr": 2.71, "Zr–Al": 2.98}, "neighbours": {"Zr1": "4 Al at 3.00 Å, 1 Cr at 3.13 Å and 8 Zr (2 at 3.24, 4 at 3.25 and 2 at 3.42 Å)", "Zr2": "2 Cr at 2.71 Å (78° apart), 2 Al at 2.98 Å and 10 Zr at 3.24 to 3.63 Å", "Cr": "9 Zr (6 at 2.71 and 3 at 3.13 Å)", "Al": "9 Zr (3 at 2.98 and 6 at 3.00 Å)"}, "shortest_distances_of_other_pairs_Å": {"Cr–Cr": 3.42, "Al–Al": 3.42}, "lowest_mixture_of_other_formulas": [{"formula": "Zr3Al", "space_group": "Pm-3m", "share_of_atoms": 0.889, "formation_energy_eV_per_atom": -0.309, "structure_is_from": "the Materials Project"}, {"formula": "Cr", "share_of_atoms": 0.111}], "energy_above_that_mixture_meV_per_atom": 80}, "structure": {"cell": {"a": 7.978, "c": 3.423}, "sites": [["Zr", "3f", 0.3921, 0, 0], ["Zr", "3g", 0.7374, 0, 0.5], ["Cr", "1a", 0, 0, 0], ["Al", "2d", "1/3", "2/3", 0.5]], "relaxed_in": "r²SCAN", "before_relaxation": {"source": "a calculated one from the Alexandria database", "space_group": "P-62m", "cell": {"a": 7.937, "c": 3.382}, "sites": [["Zr", "3f", 0.3889, 0, 0], ["Zr", "3g", 0.7452, 0, 0.5], ["Cr", "1a", 0, 0, 0], ["Al", "2d", "1/3", "2/3", 0.5]]}}, "run_times": {"relaxation_and_ground_state": ["The learned potential PET-OMat, first guess at the structure, which DFT may not use (9 atoms): 9 s on 4 vCPUs (AMD EPYC).", "r²SCAN single point, 17 runs (9 atoms): from 14 s (275 k-points, light settings) to 94 s (540 k-points, spin-polarised) on 4 vCPUs, summing to 14 min.", "r²SCAN single point, 15 runs (spin-polarised): from 12 s (18 atoms, 150 k-points, light settings) to 1.8 min (36 atoms, 144 k-points, light settings) on 16 vCPUs, summing to 9.6 min.", "r²SCAN relaxation, 5 runs (spin-polarised): from 16 s (9 atoms, 275 k-points, 6 steps) to 77 s (18 atoms, 120 k-points, 6 steps) on 16 vCPUs, summing to 2.6 min.", "r²SCAN single point with band energies (18 atoms, 240 k-points, bands at 115 k-points, spin-polarised): 93 s on 16 vCPUs (AMD EPYC).", "Together these used 4.7 vCPU-hours."]}}